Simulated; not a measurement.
{"property": "hyperfine couplings of a paramagnetic defect, as ESR and ENDOR would see them", "host": "diamond", "formula": "C", "defect": "Mg on a site of C next to an interstitial H", "symbol": "Mg_C–H_i", "charge": 0, "spin_S": "1/2", "method": "Every coupling is calculated by DFT, and not measured, in the plane-wave PAW program VASP 6.6.1 (a patched build), with the tensors as in Szász, Hornos, Marsman and Gali (Phys. Rev. B 88, 075202). Each is under its method's name: the screened hybrid HSE06; DD-PBE0, an unscreened hybrid with a share of 1/ε∞ = 0.173 of exact exchange (with ε∞ from r²SCAN in our DFT code); the meta-GGA r²SCAN; or the GGA PBEsol. With less exact exchange a trapped carrier tends to spread further. The cell has 216 sites, on r²SCAN's lattice from our DFT code, with the Γ point alone, a cutoff of 405 eV and the PAW files C, H and Mg_pv. The starting structure and the spin came from an earlier search over sites, shapes and spins, in r²SCAN and HSE06 in our DFT code. That state was first relaxed more tightly in HSE06 in that program. HSE06 relaxed it at that spin, aiming at forces under 0.05 eV/Å. Each method was then made self-consistent at that one structure and spin, from HSE06's orbitals. The contact term includes VASP's perturbative term for the core's polarisation at C, which VASP finds with a GGA's potential in every method. It leaves out the frozen core's polarisation at Mg. The calculation is scalar-relativistic, with no spin–orbit coupling, and so has no g shift and no orbital term. It has no vibrations either. Nuclear spins, moments and abundances are from EasySpin's table, after Stone (IAEA INDC(NDS)-0658 and 0650).", "lab_check": "For nuclei other than transition-metal guests' own, the method passed its check against 73 measured couplings of 45 centres: HSE06's median error in a coupling's size was 7%, with 65 within 30%. DD-PBE0's was 7%, r²SCAN's 10% and PBEsol's 19%. HSE06's median error in 16 measured quadrupole couplings' sizes was 8%, and 58 of 71 centres had the point group of their source's model. Signs weren't checked, and many of the measured values were read from abstracts or from others' tables. Another 8 measured centres have no finished calculation.", "known_error": "In tests in HSE06 on a few centres, the largest coupling of the atom with the most spin changed by up to 7% in a cell twice as large (5 centres, in SiC, AlN, Si₃N₄ and HfO₂), by up to 3% with a higher cutoff and finer grids (9 centres), and by under 1% when relaxed further (10). In the first two of those tests, weaker couplings changed by up to 11% and 6%. All of those were at the Γ point. For five more centres in smaller cells of InGaZnO₄, In₂O₃ and ZnO, three of them at a mean-value point, the higher cutoff and finer grids changed none by over 4%. In narrower gaps the spin reaches further, and the errors are larger: for Se⁺ in Si, in PBEsol, 512 sites on a mesh changed the nearest Si's coupling by about 20%, and a weaker one by over a factor of two. Each PAW file was tested on a few small radicals or free ions, against all-electron X2C in PySCF in the same functional, with the coupling's operator by our own code. Each isotope below has VASP's error in a for the worst test with s-like spin, and for the worst with pure p or d spin, whose a comes from polarisation alone, where there was such a test. Those errors are percentages of the all-electron HSE06 value, and a positive one lies on the side away from zero. With p or d spin, much of r²SCAN's and PBEsol's difference from HSE06 in a is this error in the core's treatment, so b and the atoms' spins compare the functionals more fairly. The field gradients weren't tested in that way. Quadrupole couplings of B, Zn, Ga, Ge and In may be somewhat off. Searching 61 defects again, with three times the random moves, found a lower state at 7 of their 183 stable charges (4%).", "definitions": "Couplings are for H = S·A·I, with the state's whole spin S, and include the sign of the isotope's magnetic moment. The isotropic part a is the contact term. The axial part b is half of the dipolar principal value of largest size, so an axial tensor has a + 2b along its axis and a − b across it. At g = 2, 28.0 MHz splits a line by 1 mT. Vzz is the electric field gradient's principal value of largest size, and η is |Vxx − Vyy|/|Vzz|. In the methods other than HSE06, b and Vzz are from the principal values whose axes lie nearest to HSE06's. An atom's spin is the net spin, in electrons, of all the space that is nearer to it than to any other atom, so a vacancy's is shared among its neighbours. The parts by angular momentum are those within its PAW sphere, which misses much of a diffuse orbital and can take in some of a neighbour's. Places are in Å from the defect's middle. They and the axes are in the Cartesian frame of the primitive cell below. A small v is a vacancy.", "notes": ["The energy changes little in HSE06 as the spin is shared otherwise among its atoms, so a real centre may share it otherwise, or show an average."], "structure_in_HSE06": {"in_words": "One Mg lies 0.78 Å from a 4-fold site of C, with 1 H at 1.56 Å and 10 C at 1.79 to 2.50 Å. One H lies between the sites, with 1 C at 1.03 Å. Those two atoms are 1.56 Å apart.", "atoms_as_element_x_y_z_spin": ["Mg -0.59 0.35 -0.37 0.05", "H 0.59 -0.35 0.37 0.01", "C 0.91 -1.05 1.06 0.00", "C -1.16 0.98 1.21 0.12", "C 1.00 0.96 -0.96 0.02", "C -1.20 -1.23 -1.02 0.48", "C 1.72 -0.08 1.89 0.00", "C 1.72 -1.88 0.09 0.00", "C -1.94 -0.12 -1.77 0.00", "C -1.94 1.77 0.15 0.00", "C -0.03 1.76 -1.75 0.00"]}, "spin_on_all_atoms_by_element": {"HSE06": {"C": 0.93, "H": 0.01, "Mg": 0.05}, "DD-PBE0": {"C": 0.93, "H": 0.01, "Mg": 0.05}, "r²SCAN": {"C": 0.94, "H": 0.01, "Mg": 0.05}, "PBEsol": {"C": 0.93, "H": 0.01, "Mg": 0.05}}, "isotopes": {"²⁵Mg": {"I": "5/2", "γ/2π_MHz/T": -2.608, "Q_barn": 0.199, "natural_abundance_percent": 10.0, "tests_on_radicals": {"with s-like spin": {"all_electron_a_in_HSE06_MHz": -177, "VASP's_error_percent": {"HSE06": 0, "r²SCAN": -6, "PBEsol": 0}}, "VASP's_error_in_b_in_HSE06_percent": 1}}, "¹H": {"I": "1/2", "γ/2π_MHz/T": 42.577, "natural_abundance_percent": 99.9885, "tests_on_radicals": {"with s-like spin": {"all_electron_a_in_HSE06_MHz": 1440, "VASP's_error_percent": {"HSE06": 0, "r²SCAN": 1, "PBEsol": 0}}}}, "¹³C": {"I": "1/2", "γ/2π_MHz/T": 10.708, "natural_abundance_percent": 1.07, "tests_on_radicals": {"with s-like spin": {"all_electron_a_in_HSE06_MHz": 288, "VASP's_error_percent": {"HSE06": 1, "r²SCAN": 9, "PBEsol": 5}}, "with pure p spin": {"all_electron_a_in_HSE06_MHz": 83.2, "VASP's_error_percent": {"HSE06": 5, "r²SCAN": 40, "PBEsol": 19}}, "VASP's_error_in_b_in_HSE06_percent": 3}}}, "about_the_shells": "No symmetry was imposed on the runs. The approximate point group has those of the crystal's operations that keep the nearby atoms within 0.07 Å (0.2 Å in a flexible network, if its bonds match), and the main spins and their couplings within 15%, in HSE06 or on a mesh if one was run. Spins and tensors are averaged over it, since the supercell and its k-point often have less symmetry than the defect. Where they split like nuclei by more than that, the group found is too low. A shell is the nuclei of one element that lie about as far from the defect's middle and whose principal values match within about 5% of the largest, by symmetry or by chance. Its values are their mean, and its place, neighbours and axis are those of one of them. Only the defect's own atoms, those with the most spin and the most strongly coupled are given, and none that lies nearly as close to the defect's image in the next cell. The values are for one frozen structure, whose spin can be gathered on fewer atoms than ESR finds. A real centre that hops or tunnels between like distortions shows their average, and one on another of the host's sites may differ.", "approximate_point_group": "C1", "shells": [{"nucleus": "²⁵Mg", "count": 1, "role": "the defect's own", "place_Å": "-0.59 0.35 -0.37", "from_the_nearest_atom_with_the_most_spin_Å": 1.82, "neighbours": "1 H at 1.56 Å and 10 C at 1.79 to 2.50 Å", "spin_on_each_atom": {"HSE06": 0.053, "DD-PBE0": 0.052, "r²SCAN": 0.051, "PBEsol": 0.053}, "spin_in_its_sphere_in_HSE06": {"s": -0.004, "p": 0.038, "d": 0.019}, "isotropic_a_MHz": {"HSE06": 11.4, "DD-PBE0": 11.7, "r²SCAN": 9.27, "PBEsol": 6.02}, "axial_b_MHz": {"HSE06": -7.09, "DD-PBE0": -7.05, "r²SCAN": -6.73, "PBEsol": -6.63}, "principal_values_in_HSE06_MHz": [18.6, 18.4, -2.76], "axis_of_b_in_HSE06": "0.22 0.83 0.51", "quadrupole_coupling_eQVzz/h_MHz": {"HSE06": -30.9, "DD-PBE0": -30.1, "r²SCAN": -29.3, "PBEsol": -28.3}, "η_in_HSE06": 0.95}, {"nucleus": "¹H", "count": 1, "role": "the defect's own", "place_Å": "0.59 -0.35 0.37", "from_the_nearest_atom_with_the_most_spin_Å": 2.43, "neighbours": "1 C at 1.03 Å and 1 Mg at 1.56 Å", "spin_on_each_atom": {"HSE06": 0.013, "DD-PBE0": 0.013, "r²SCAN": 0.012, "PBEsol": 0.015}, "isotropic_a_MHz": {"HSE06": 0.38, "DD-PBE0": -0.6, "r²SCAN": -0.14, "PBEsol": -1.49}, "axial_b_MHz": {"HSE06": 3.6, "DD-PBE0": 3.12, "r²SCAN": 2.91, "PBEsol": 2.22}, "principal_values_in_HSE06_MHz": [7.59, -5.31, -1.13], "axis_of_b_in_HSE06": "0.78 0.34 0.52"}, {"nucleus": "¹³C", "count": 1, "role": "the one with the most spin in HSE06", "place_Å": "-1.20 -1.23 -1.02", "neighbours": "3 C at 1.47 to 1.53 Å and 1 Mg at 1.82 Å", "spin_on_each_atom": {"HSE06": 0.484, "DD-PBE0": 0.439, "r²SCAN": 0.428, "PBEsol": 0.344}, "spin_in_its_sphere_in_HSE06": {"s": 0.02, "p": 0.324}, "isotropic_a_MHz": {"HSE06": 68.8, "DD-PBE0": 54.8, "r²SCAN": 78.6, "PBEsol": 29.0}, "core's_part_of_a_in_HSE06_MHz": -71.4, "axial_b_MHz": {"HSE06": 60.0, "DD-PBE0": 54.7, "r²SCAN": 54.7, "PBEsol": 42.7}, "principal_values_in_HSE06_MHz": [189, 9.14, 8.53], "axis_of_b_in_HSE06": "0.54 0.62 0.57"}, {"nucleus": "¹³C", "count": 1, "place_Å": "-1.16 0.98 1.21", "from_the_nearest_atom_with_the_most_spin_Å": 3.14, "neighbours": "3 C at 1.46 to 1.53 Å and 1 Mg at 1.79 Å", "spin_on_each_atom": {"HSE06": 0.123, "DD-PBE0": 0.152, "r²SCAN": 0.152, "PBEsol": 0.176}, "spin_in_its_sphere_in_HSE06": {"s": 0.006, "p": 0.083}, "isotropic_a_MHz": {"HSE06": 22.3, "DD-PBE0": 23.7, "r²SCAN": 27.9, "PBEsol": 19.2}, "core's_part_of_a_in_HSE06_MHz": -18.0, "axial_b_MHz": {"HSE06": 15.7, "DD-PBE0": 19.1, "r²SCAN": 19.7, "PBEsol": 21.6}, "principal_values_in_HSE06_MHz": [53.6, 6.71, 6.64], "axis_of_b_in_HSE06": "-0.46 0.62 0.63"}, {"nucleus": "¹³C", "count": 2, "place_Å": "-0.99 -2.78 -2.63", "from_the_nearest_atom_with_the_most_spin_Å": 2.24, "neighbours": "4 C at 1.52 to 1.55 Å", "spin_on_each_atom": {"HSE06": 0.045, "DD-PBE0": 0.042, "r²SCAN": 0.042, "PBEsol": 0.036}, "spin_in_its_sphere_in_HSE06": {"s": 0.005, "p": 0.029}, "isotropic_a_MHz": {"HSE06": 34.8, "DD-PBE0": 31.6, "r²SCAN": 34.4, "PBEsol": 25.6}, "core's_part_of_a_in_HSE06_MHz": -5.53, "axial_b_MHz": {"HSE06": 5.99, "DD-PBE0": 5.6, "r²SCAN": 5.75, "PBEsol": 4.76}, "principal_values_in_HSE06_MHz": [46.8, 28.9, 28.7], "axis_of_b_in_HSE06": "0.43 0.64 0.64"}, {"nucleus": "¹³C", "count": 1, "place_Å": "-2.82 -0.98 -2.64", "from_the_nearest_atom_with_the_most_spin_Å": 2.31, "neighbours": "4 C at 1.50 to 1.55 Å", "spin_on_each_atom": {"HSE06": 0.029, "DD-PBE0": 0.027, "r²SCAN": 0.027, "PBEsol": 0.023}, "spin_in_its_sphere_in_HSE06": {"s": 0.003, "p": 0.019}, "isotropic_a_MHz": {"HSE06": 20.6, "DD-PBE0": 18.7, "r²SCAN": 20.4, "PBEsol": 14.9}, "core's_part_of_a_in_HSE06_MHz": -3.68, "axial_b_MHz": {"HSE06": 4.02, "DD-PBE0": 3.73, "r²SCAN": 3.77, "PBEsol": 3.1}, "principal_values_in_HSE06_MHz": [28.7, 16.9, 16.3], "axis_of_b_in_HSE06": "0.63 0.45 0.64"}, {"nucleus": "¹³C", "count": 2, "place_Å": "-0.10 -1.89 -1.73", "from_the_nearest_atom_with_the_most_spin_Å": 1.47, "neighbours": "4 C at 1.47 to 1.56 Å", "spin_on_each_atom": {"HSE06": 0.006, "DD-PBE0": 0.007, "r²SCAN": 0.004, "PBEsol": 0.012}, "spin_in_its_sphere_in_HSE06": {"s": -0.003, "p": -0.004}, "isotropic_a_MHz": {"HSE06": -18.5, "DD-PBE0": -15.9, "r²SCAN": -15.1, "PBEsol": -10.6}, "core's_part_of_a_in_HSE06_MHz": 0.23, "axial_b_MHz": {"HSE06": 2.2, "DD-PBE0": 2.18, "r²SCAN": 2.26, "PBEsol": 2.13}, "principal_values_in_HSE06_MHz": [-21.8, -19.6, -14.1], "axis_of_b_in_HSE06": "0.10 0.72 0.69"}, {"nucleus": "¹³C", "count": 1, "place_Å": "-1.94 -0.12 -1.77", "from_the_nearest_atom_with_the_most_spin_Å": 1.53, "neighbours": "4 C at 1.50 to 1.60 Å and 1 Mg at 2.00 Å", "spin_on_each_atom": {"HSE06": 0.002, "DD-PBE0": 0.003, "r²SCAN": 0.0, "PBEsol": 0.006}, "spin_in_its_sphere_in_HSE06": {"s": -0.002, "p": -0.005}, "isotropic_a_MHz": {"HSE06": -15.8, "DD-PBE0": -13.7, "r²SCAN": -13.0, "PBEsol": -9.49}, "core's_part_of_a_in_HSE06_MHz": 0.55, "axial_b_MHz": {"HSE06": 1.93, "DD-PBE0": 1.83, "r²SCAN": 1.91, "PBEsol": 1.6}, "principal_values_in_HSE06_MHz": [-18.4, -17.0, -11.9], "axis_of_b_in_HSE06": "0.67 0.09 0.74"}], "agreement_between_methods": {"about": "Each is against HSE06. The overlap is 1 − Σ|s − s′|/Σ(|s| + |s′|) over all atoms, and is 1 where their spins are the same. The counts and the mean are over the shells above that have a principal value of 5 MHz or more in HSE06, and the mean is of the changes' sizes, in the principal value whose axis lies nearest to that of HSE06's largest.", "DD-PBE0": {"overlap_of_the_atoms'_spins": 0.94, "shells_with_the_same_sign_of_a": "7 of 8", "same_strongest_shell": true, "mean_change_in_the_largest_principal_value_percent": 12}, "r²SCAN": {"overlap_of_the_atoms'_spins": 0.93, "shells_with_the_same_sign_of_a": "7 of 8", "same_strongest_shell": true, "mean_change_in_the_largest_principal_value_percent": 13}, "PBEsol": {"overlap_of_the_atoms'_spins": 0.83, "shells_with_the_same_sign_of_a": "7 of 8", "same_strongest_shell": true, "mean_change_in_the_largest_principal_value_percent": 34}}, "host_crystal": {"space_group": "Fd-3m", "primitive_cell_Å": ["0.0000 1.7799 -1.7799", "-1.7799 -1.7799 0.0000", "0.0000 1.7799 1.7799"], "supercell_matrix": [[-3, 0, 3], [-3, 0, -3], [-3, -6, -3]], "nearest_image_Å": 10.7}, "run_times": ["a rough start in PBEsol or PBEsol+U, an HSE06 relaxation, and the couplings in HSE06 and then in the three other methods, in VASP (217 atoms): 3,947 s on 16 vCPUs (AMD EPYC)."]}